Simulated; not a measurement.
{"formula": "Y2Rh2CuSi3", "space_group": "Amm2", "property": "surface energy and work function", "of": {"face": "(0 1 1)", "terminations": ["Y, with Rh at 0.58 Å, Si at 0.88 Å and Cu at 1.42 Å beneath it as cut", "Y, with Rh at 0.58 Å, Si at 0.87 Å and Si at 1.43 Å beneath it as cut"]}, "method": {"name": "r²SCAN on a slab", "program": "dft", "known_error": "In our r²SCAN tests, work functions were 0.2 eV too low on average and up to 0.7 (37 faces of 16 crystals), and five elements' mean surface energies within 21% of measurement; compounds' are untested."}, "notes": ["The surface stress is rough: in our test on one face of a metal, it went from 0.8 to 1.9 N/m with the mesh and the thickness.", "The cut breaks 20.0 Y–Si (3.04 to 3.10 Å), 8.6 Y–Cu (3.06 to 3.08 Å), 5.7 Rh–Rh (2.85 Å), 5.7 Rh–Si (2.39 to 2.40 Å) and 5.7 Y–Rh (3.18 to 3.19 Å) bonds per nm², for the two new faces together.", "The slab's two sides differ, so its energy and stress are their means, and any pair of numbers is in the order of the terminations.", "The slab is bare and stoichiometric. A learned potential (PET-OMat) chose its cut and starting positions, from which r²SCAN relaxed it, with its middle held. A reconstruction may have been missed, and no other thickness was tried."], "structure": {"cell": {"a": 4.041, "b": 4.026, "c": 16.835}, "sites": [["Y", "2a", 0, 0, 0], ["Y", "2b", 0.5, 0, 0.2058], ["Rh", "2a", 0, 0, 0.3529], ["Rh", "2b", 0.5, 0, 0.8522], ["Cu", "2a", 0, 0, 0.6365], ["Si", "2a", 0, 0, 0.7755], ["Si", "2b", 0.5, 0, 0.4284], ["Si", "2b", 0.5, 0, 0.5709]], "relaxed_in": "r²SCAN", "starting_structure": "a guess, made by putting other elements into another crystal's structure, and relaxing or resizing it with learned potentials", "slab": {"atoms": 24, "thickness_A": 11.7, "surface_cell": {"a": 4.04, "b": 8.65, "gamma": 90.0}}}, "values": {"mean_surface_energy_J_per_m2": 1.88, "work_function_eV": [3.31, 3.35], "mean_tensile_surface_stress_averaged_over_directions_N_per_m": 0.9, "outer_atoms_move_out_from_slab_middle_A": [{"Y": -0.18}, {"Y": -0.24}]}, "ground_state": {"method": "r²SCAN", "program": "dft", "energy_above_hull_meV_per_atom": 0, "magnetic_order": "none"}, "notes_on_the_results": {"notes": ["Another cut of this face gives 1.94 J/m², as the mean of its two sides."]}, "run_times": {"this_property": ["The learned potential PET-OMat, first guess at the structure, which DFT may not use (8 atoms): 12 s on 4 vCPUs (AMD EPYC).", "The learned potential PET-OMat, screening and relaxations of candidate slabs, 4 runs (at most 112 atoms): from 24 s (1 face) to 3.0 min (14 faces) on 16 vCPUs, summing to 4.7 min.", "r²SCAN relaxation in a fixed cell, 5 runs (cell with vacuum): from 23 s (16 atoms, 81 k-points, 4 steps) to 2.4 min (24 atoms, 45 k-points, 6 steps) on 16 vCPUs (Intel Xeon), summing to 6.0 min.", "r²SCAN single point, 9 runs: from 29 s (16 atoms, 196 k-points, cell with vacuum) to 2.1 min (24 atoms, 98 k-points, cell with vacuum) on 16 vCPUs (Intel Xeon), summing to 8.8 min.", "Together these used 5.2 vCPU-hours.", "These runs were for 5 cuts of its faces together."]}}